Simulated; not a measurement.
{"formula": "Ca3PtIn3Si2", "space_group": "P-62m", "property": "Bader charges", "method": {"name": "r²SCAN, with Bader's analysis of the density", "program": "our DFT code", "known_error": "In our tests on over 100 crystals, our DFT code's and VASP's mean charges of an element differed by 0.01 e in the median, and by about 0.3 e at most, in perchlorates, where our DFT code's match a calculation with all the electrons."}, "notes": ["A Bader charge is not an oxidation state: in a salt it's usually smaller, and in an alloy it also counts how the atoms share the space.", "Our own script averages the atoms' charges, and gives any maximum of the density on a bond between two like atoms of a non-metal or metalloid to those atoms.", "Electrons between the atoms, as in an electride, count as an atom's unless the density has a maximum there.", "The values leave out spin–orbit coupling."], "values": {"mean_charges_e": {"Ca": 1.37, "Pt": -1.63, "In": 0.12, "Si": -1.41}, "mean_basin_volumes_Å3": {"Ca": 14.0, "Pt": 28.8, "In": 23.4, "Si": 30.7}}, "structure": {"cell": {"a": 7.276, "c": 4.414}, "sites": [["Ca", "3f", 0.4155, 0, 0], ["Pt", "1a", 0, 0, 0], ["In", "3g", 0.7523, 0, 0.5], ["Si", "2d", "1/3", "2/3", 0.5]], "relaxed_in": "r²SCAN", "starting_structure": "a calculated one from the Alexandria database"}, "ground_state": {"method": "r²SCAN", "program": "our DFT code", "energy_above_hull_meV_per_atom": 83, "magnetic_order": "none"}, "run_times": {"this_property": ["Our DFT code, r²SCAN single point with Bader charges (9 atoms, 539 k-points): 34 s on 4 vCPUs (Intel Xeon)."]}}